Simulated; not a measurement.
{"formula": "Ba4SiAs4", "space_group": "P-43n", "property": "lattice thermal conductivity", "of": {"temperature_K": 300}, "method": {"name": "the phonons' Boltzmann equation with three-phonon, four-phonon and isotope scattering, and wave-like tunnelling between branches, on forces from r²SCAN+rVV10", "program": "The DFT code, phono3py 4.13 and FourPhonon 1.3, with our own scripts for the force constants", "known_error": "In our test of r²SCAN near 300 K on 44 crystals that are bonded in three dimensions, it lay typically 13% above single crystals' measured values and 50% above polycrystals', and one in ten was off by a factor of 2."}, "notes": ["The conductivity is a mean over directions, for the perfect lattice as it is at 0 K, whether or not that survives to this temperature.", "The force constants were fitted to the forces in 20 randomly displaced supercells, with Born charges found by perturbation theory with r²SCAN.", "The strongest bonds set the cubic forces' share, which says little of a loosely held atom.", "The carriers' medians are weighted by the heat that each mode carries, and that of the free path needn't be the product of the other two. These medians follow whichever modes still carry the heat, so more scattering can raise them.", "Branches are counted from the lowest at each wavevector.", "The phonons' mesh has 125 wavevectors, and a listed mode's share of the heat is that of all its equivalent wavevectors together. The modes nearest Γ also stand for the longer waves that the mesh misses, so their shares, and those of the lowest frequencies, depend on the mesh.", "Tunnelling between branches is in the conductivity, and is left out of the shares of the heat and of the medians.", "An element's sites are numbered in the order in which the structure lists them.", "Wavevectors q are in the reciprocal axes of the conventional cell.", "The remaining notes are on the crystal's structure and ground state.", "The gap in r²SCAN+rVV10 is typically 20 to 30% too narrow, by our tests."], "structure": {"cell": {"a": 13.325}, "sites": [["Ba", "8e", 0.145, 0.145, 0.145], ["Ba", "24i", 0.0949, 0.3551, 0.8678], ["Si", "2a", 0, 0, 0], ["Si", "6c", 0.25, 0.5, 0], ["As", "8e", 0.3961, 0.3961, 0.3961], ["As", "24i", 0.1029, 0.3483, 0.6115]], "relaxed_in": "r²SCAN+rVV10", "starting_structure": "a measured one from the Crystallography Open Database"}, "values": {"conductivity_W_per_m_K": 1.4, "isotopically_pure_conductivity_W_per_m_K": 1.4, "conductivity_in_100_nm_grains_W_per_m_K": 0.93, "frequency_below_which_heat_is_carried_in_100_nm_grains_cm-1": {"50%": 28, "90%": 62}, "percent_of_heat_by_the_lowest_three_branches_in_100_nm_grains": 61, "lattice_thermal_diffusivity_mm2_per_s": 1.2, "isochoric_heat_capacity_MJ_per_m3_K": 1.21, "heat_carriers": {"median_free_path_nm": 71, "median_speed_km_per_s": 1.9, "median_lifetime_ps": 28, "percent_of_heat_capacity_that_carries_half_the_heat": 0.35}, "frequency_below_which_heat_is_carried_cm-1": {"50%": 23, "90%": 48}, "percent_of_heat_by_frequency_cm-1": {"0 to 10": 16, "10 to 20": 19, "20 to 30": 34, "30 to 40": 14, "40 to 50": 8, "50 to 60": 3, "60 to 70": 1, "over 70": 5}, "percent_of_heat_by_branch": {"1": 30, "2": 23, "3": 23, "4": 4, "5": 3, "6": 3, "7 to 216": 14}, "modes_that_carry_the_most_heat": [{"branch": 3, "at": "q = (1/5, 1/5, 0)", "equivalent_wavevectors": 12, "frequency_cm-1": 26, "speed_km_per_s": 3.6, "lifetime_ps": 28, "percent_of_heat": 8.4}, {"branch": 1, "at": "q = (1/5, 1/5, 0)", "equivalent_wavevectors": 12, "frequency_cm-1": 13, "speed_km_per_s": 1.9, "lifetime_ps": 100, "percent_of_heat": 8.3}, {"branch": 3, "at": "q = (1/5, 0, 0)", "equivalent_wavevectors": 6, "frequency_cm-1": 20, "speed_km_per_s": 4.0, "lifetime_ps": 37, "percent_of_heat": 8.1}, {"branch": 1, "at": "q = (1/5, 0, 0)", "equivalent_wavevectors": 6, "frequency_cm-1": 9, "speed_km_per_s": 1.9, "lifetime_ps": 170, "percent_of_heat": 7.9}, {"branch": 2, "at": "q = (1/5, 0, 0)", "equivalent_wavevectors": 6, "frequency_cm-1": 9, "speed_km_per_s": 1.9, "lifetime_ps": 170, "percent_of_heat": 7.9}, {"branch": 1, "at": "q = (2/5, 1/5, 0)", "equivalent_wavevectors": 24, "frequency_cm-1": 21, "speed_km_per_s": 1.8, "lifetime_ps": 42, "percent_of_heat": 4.8}, {"branch": 2, "at": "q = (1/5, 1/5, 0)", "equivalent_wavevectors": 12, "frequency_cm-1": 18, "speed_km_per_s": 2.4, "lifetime_ps": 31, "percent_of_heat": 4.3}, {"branch": 2, "at": "q = (2/5, 1/5, 0)", "equivalent_wavevectors": 24, "frequency_cm-1": 25, "speed_km_per_s": 2.4, "lifetime_ps": 19, "percent_of_heat": 4.0}], "heat_capacity_weighted_anharmonic_linewidth_percent_of_frequency": 2.0, "cubic_forces_at_classical_thermal_displacements_percent_of_harmonic": 21, "four_phonon_percent_of_heat_carrying_phonons_scattering": 3, "tunnelling_percent_of_conductivity": 21}, "ground_state": {"method": "r²SCAN+rVV10", "program": "dft", "energy_above_hull_meV_per_atom": 0, "magnetic_order": "none"}, "notes_on_the_results": {"notes": ["The conductivity would be 2% higher without four-phonon scattering, and unchanged in the relaxation-time approximation.", "Our own correction for the longest sound waves, which phono3py's mesh samples poorly, gives 15% of the conductivity.", "The grains' walls are taken to scatter every phonon. The conductivity in grains includes 0.30 W/(m K) of tunnelling, which was calculated again with the walls' scattering added to the modes' widths.", "Tunnelling isn't calculated again for the mean values without four-phonon scattering and with one isotope of each element, but is held at 0.30 W/(m K).", "By the fitted force constants, the lowest optical mode at Γ is 35 cm⁻¹, with 60% of its kinetic energy on Ba (57% on Ba2) and 37% on As (35% on As2); and the lowest mode of the waves that double the cell, at X, is 22 cm⁻¹, moving the atoms mostly across the wavevector, with 63% of its kinetic energy on Ba (47% on Ba2 and 16% on Ba1) and 34% on As (27% on As2). Under 40 cm⁻¹ the fit can be off by tens of cm⁻¹, and can hide a weak instability. A mode can be low because its atoms are heavy, so these shares needn't show which atom is held most loosely.", "A separate calculation of its harmonic spectrum, by frozen waves, found no imaginary mode at its own wavevectors."]}, "run_times": {"this_property": ["Drawing of randomly displaced supercells: 3 s on 4 vCPUs (AMD EPYC).", "r²SCAN+rVV10 single point, 24 runs: from 48 s (216 atoms, 1 k-point) to 12 min (360 atoms, 2 k-points) on 16 vCPUs, summing to 92 min.", "r²SCAN DFPT permittivity and Born charges with their ground state (72 atoms, 3×3×3 k-mesh, further k-points of its own for the field's response): 2.9 min on 16 vCPUs (AMD EPYC).", "phono3py and FourPhonon, phonon Boltzmann transport with three-phonon scattering and randomly sampled four-phonon processes, after a fit of force constants to given forces (72 atoms, 125 three-phonon q-points): 12 min on 16 vCPUs (Intel Xeon).", "Together these used 29 vCPU-hours."]}}